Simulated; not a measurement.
{"formula": "YCo3Ge2", "space_group": "P6/mmm", "property": "electric field gradients and quadrupole couplings", "method": {"name": "r²SCAN", "program": "dft", "known_error": "In our tests on 74 crystals, 83 quadrupole couplings of various elements lay typically 10% from the measured ones, and within 25% four times in five, though small ones can be far off."}, "notes": ["The gradients are for atoms at rest. Vzz is the tensor's principal value of largest size. A coupling is the size of eQVzz/h, for the isotope's tabulated quadrupole moment Q (Stone, IAEA, INDC(NDS)-0833, 2021).", "The remaining notes are on the crystal's structure and ground state.", "r²SCAN puts the magnetic metals Cr, Fe and Co too low in energy beside many of their compounds, so one that has been made can seem unstable, most of all where that element is among its competing phases."], "caution": "Some of these results are doubtful; see the notes after them.", "structure": {"cell": {"a": 5.253, "c": 3.59}, "sites": [["Y", "1a", 0, 0, 0], ["Co", "3g", 0.5, 0, 0.5], ["Ge", "2c", "1/3", "2/3", 0]], "relaxed_in": "r²SCAN", "starting_structure": "a calculated one from the Alexandria database"}, "values": {"sites": {"Y": {"Vzz_1e21_V_per_m2": 2.62, "asymmetry": 0.0}, "Co": {"Vzz_1e21_V_per_m2": -2.81, "asymmetry": 0.26, "Vzz_axis": "at right angles to c", "isotope": "59Co", "quadrupole_coupling_size_MHz": 28.5, "highest_NQR_line_MHz": 6.08}, "Ge": {"Vzz_1e21_V_per_m2": -9.86, "asymmetry": 0.0, "isotope": "73Ge", "quadrupole_coupling_size_MHz": 46.7, "highest_NQR_line_MHz": 7.79}}}, "ground_state": {"method": "r²SCAN", "program": "dft", "energy_above_hull_meV_per_atom": 115, "magnetic_order": "none"}, "notes_on_the_results": {"notes": ["At Co, a coarser mesh of k-points changes the gradient by 6%.", "By Löwdin's projections, Co's d orbitals hold 8.00 electrons, and dxy + dx²−y² − (dxz + dyz)/2 − dz² is −0.14, with z along the axis of Vzz. These counts move charge from anions to cations, so they compare only between sites with like neighbours, and to about 0.03 electron. A positive imbalance makes Vzz more positive, but uneven p orbitals, which aren't counted, often outweigh it.", "At Y and Ge, a coarser mesh of k-points may change the gradient by up to a quarter, or by 0.04 × 10²¹ V/m² where it is small."]}, "run_times": {"this_property": ["r²SCAN single point with electric field gradients (6 atoms, 5,888 k-points): 8 s on 16 vCPUs (AMD EPYC).", "r²SCAN single point with electric field gradients (6 atoms, 2,592 k-points): 31 s on 4 vCPUs (Intel Xeon).", "r²SCAN single point (6 atoms, 1,400 k-points): 20 s on 4 vCPUs (Intel Xeon).", "Together these used 5.5 vCPU-minutes."]}}